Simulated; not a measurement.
{"formula": "Mg6PtAu", "space_group": "R-3m", "property": "electric field gradients and quadrupole couplings", "method": {"name": "r²SCAN", "program": "dft", "known_error": "In our tests on 74 crystals, 83 quadrupole couplings of various elements lay typically 10% from the measured ones, and within 25% four times in five, though small ones can be far off."}, "notes": ["Spin–orbit coupling is left out, which can move the gradients at and beside Pt and Au. In our tests it moved some heavy elements' by next to nothing, and Bi's in Bi₂Se₃ by over half."], "caution": "Some of these results are doubtful; see the notes after them.", "structure": {"cell": {"a": 4.664, "c": 22.872}, "sites": [["Mg", "6c", 0, 0, 0.1234], ["Mg", "6c", 0, 0, 0.2516], ["Mg", "6c", 0, 0, 0.3735], ["Pt", "3a", 0, 0, 0], ["Au", "3b", 0, 0, 0.5]], "relaxed_in": "r²SCAN", "starting_structure": "a calculated one from the Alexandria database"}, "values": {"sites": null}, "ground_state": {"method": "r²SCAN", "program": "dft", "energy_above_hull_meV_per_atom": 87, "magnetic_order": "none"}, "notes_on_the_results": {"notes": ["The gradients are for atoms at rest. Vzz is the tensor's principal value of largest size, in 10²¹ V/m², and η its asymmetry. C_Q is the size of eQVzz/h, for ¹⁹⁷Au, which has spin 3/2 and Q = +547 mb (Stone, IAEA, INDC(NDS)-0833, 2021). A site's number counts its element's sites in the structure's order. None is given as a value, since a gradient at Au didn't settle.", "The gradient at Au didn't settle, since its Vzz of about +0.76 changes by 0.26 on a coarser mesh of k-points.", "Vzz at other sites: Mg1 −0.45, Mg2 +0.03, Mg3 +0.47, Pt −0.75. Vzz at Pt is unsure, since it changes much with the k-points.", "At another element's site that isn't called unsure, a coarser mesh of k-points may change the gradient by up to a quarter, or by 0.04 × 10²¹ V/m² where it is small."]}, "run_times": {"this_property": ["r²SCAN single point with electric field gradients (8 atoms, 2,916 k-points, 800 eV cutoff): 16 s on 16 vCPUs (AMD EPYC).", "r²SCAN single point with electric field gradients (8 atoms, 1,372 k-points, 800 eV cutoff): 63 s on 4 vCPUs (Intel Xeon).", "Together these used 8.5 vCPU-minutes."]}}